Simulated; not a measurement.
{"title": "Diffusion of Co through C49 TiSi₂, by Ti vacancies", "series": ["Co in silicides, on a metal's site", "Guests in C49 TiSi₂, on the Ti site"], "method": "Plane-wave PAW DFT in our DFT code, in a neutral periodic cell of the ideal crystal, of fixed size, at 0 K, with no zero-point energy or spin–orbit coupling. The learned potentials PET-MAD-S 1.6 and PET-OMat-S 1.0 proposed starting structures, and give none of the values. r²SCAN relaxed them with quicker settings: a 2×2×2 k-mesh, a smearing of 0.2 eV, coarser grids, larger cores for a host's late metals, and plane waves that fade out around 390 eV. r²SCAN's energies are single points at those structures, on a 5×5×5 mesh (interpolated from a coarser one) with that cutoff at 510 eV and a search for lower electronic and magnetic states, and are extrapolated from a smearing of 0.1 eV to none. PBEsol, RPBE and optB86b-vdW gave single points on the coarse mesh, with spin only where r²SCAN has moments and with those structures stretched to each one's own lattice, and take r²SCAN's correction for the mesh.", "search": "As the barrier was high, each potential led a search of its own. In the one that is kept, the potential found 39 forms and tried 275 paths between them. Over both, r²SCAN made 76 relaxations, screened the saddles that could matter by single points, and made 97 climbing-image elastic bands, from bent starts. No saddle's vibrations were calculated. The search allows one vacancy, within 6.0 Å of the guest, and at most one host atom on a wrong site, so it leaves out clusters of vacancies. This is diffusion through the perfect lattice, while in a real film grain boundaries are often much faster.", "definitions": "The migration barrier is the highest saddle of the lowest path found on which the guest can travel without end, over the defect's lowest form. The pair has to travel as a whole, so the vacancy must also get round the guest, or leave it and come back. A binding energy is positive where the two attract. The activation energies are the highest saddle over the lone guest on its site, with and without the cost of making the vacancy, and hold at low temperature while few guests are paired. But where a vacancy costs less than the binding energy, most guests on these sites are paired in equilibrium, so the one with equilibrium vacancies counts from the pair, and equals the migration barrier. Clusters aren't allowed for. A guest that prefers another sort of site has to pay that difference too. A removed host atom goes to a reservoir at either of two limits. Each is where the host meets that pure element (hexagonal close-packed Ti; diamond-cubic Si) or, if that comes first, where the other element's vacancies cost nothing. Each method has its own limits, which are named as in r²SCAN. These are outer bounds, which ignore antisites, the host's other compounds and any that the guest would form. A relaxation volume is by how much the defect would swell the crystal at a fixed shape (which the bulk modulus also assumes), and directions are on the conventional cell's three axes.", "known_errors": "Against measurements, the main method's activation energies with equilibrium vacancies, taken at a pure element's chemical potential or midway between the two and not at these records' narrower limits, were 51% off on average (2.25 eV, and at worst 101% too high, for Mo in MoSi₂) for 10 cases in TiC, ZrC, NbC, NiAl, MoSi₂, TiSi₂, CoSi₂ and TiN, and 9 were too high. That misses our mark for the values. The other functionals erred alike. The cell's size and the search's limits explain a part. The rest, which wasn't tested, is probably that real samples are off stoichiometry, and diffuse by clusters of defects or along boundaries. So diffusion in a real film may be many decades faster. The barrier wasn't checked apart from the other terms. In tests, a final mesh 1.6 times as dense moved 9 barriers by 0.01 eV on average (0.4% of their size, and 0.03 eV at most), and 21 vacancies' formation energies by 0.03 eV on average (1.4% of their size, and 0.13 eV at most). Cells of twice the size moved 14 barriers by 0.09 eV on average (3.0% of their size, and 0.39 eV at most), and 12 vacancies' formation energies by 0.07 eV on average (2.3% of their size, and 0.29 eV at most). VASP in our DFT code's place moved 7 barriers by 0.01 eV on average (0.3% of their size, and 0.02 eV at most), and 4 vacancies' formation energies by 0.01 eV on average (0.3% of their size, and 0.02 eV at most). The search can miss a lower path or form. Of 53 routes that a test searched again, twice as hard and with other potentials, 4 ended with a saddle or a resting form over 0.1 eV lower, and 2 with one that much higher, by up to 23% of the barrier. Binding energies are less sure in proportion. The denser mesh moved 7 of them by 0.03 eV on average (9% of their size, and 0.06 eV at most), and the larger cells moved 10 by 0.04 eV (10%, and 0.14 eV at most).", "doubts": ["Some of these results are doubtful; see the notes after them."], "host": {"name": "C49 TiSi₂", "structure": "ZrSi₂ type (C49)", "space_group": "Cmcm (63)", "r²SCAN lattice constants, Å": [3.527, 13.514, 3.565], "r²SCAN bulk modulus, GPa": 139, "supercell": "120 sites, at least 13.2 Å from their images", "formation energy, eV per atom": {"r²SCAN": -0.55, "PBEsol": -0.67, "RPBE": -0.52, "optB86b-vdW": -0.57}, "r²SCAN mean Bader charges, e": {"Ti": 1.25, "Si": -0.62}, "r²SCAN chemical potentials, in eV from the pure elements'": {"Ti-rich (where Si vacancies cost nothing)": {"Ti": -0.25, "Si": -0.7}, "Si-rich": {"Ti": -1.66, "Si": 0.0}}}, "values": {"migration barrier, eV": {"r²SCAN": 3.92, "PBEsol": 3.36, "RPBE": 3.41, "optB86b-vdW": 3.49}, "vacancy's formation energy, eV": {"against pure Ti": {"r²SCAN": 2.93, "PBEsol": 2.94, "RPBE": 2.6, "optB86b-vdW": 2.79}, "Ti-rich (where Si vacancies cost nothing)": {"r²SCAN": 2.68, "PBEsol": 2.94, "RPBE": 2.4, "optB86b-vdW": 2.79}, "Si-rich": {"r²SCAN": 1.27, "PBEsol": 0.93, "RPBE": 1.03, "optB86b-vdW": 1.09}}, "activation energy with equilibrium vacancies, eV": {"Ti-rich (where Si vacancies cost nothing)": {"r²SCAN": 6.29, "PBEsol": 6.32, "RPBE": 5.68, "optB86b-vdW": 6.19}, "Si-rich": {"r²SCAN": 4.88, "PBEsol": 4.3, "RPBE": 4.3, "optB86b-vdW": 4.5}}, "binding energy of the lowest pair, eV": {"r²SCAN": 0.32, "PBEsol": -0.02, "RPBE": 0.14, "optB86b-vdW": 0.08}, "activation energy at a fixed concentration of vacancies, eV": {"r²SCAN": 3.6, "PBEsol": 3.38, "RPBE": 3.27, "optB86b-vdW": 3.41}, "r²SCAN binding energy of a pair 5.02 Å apart, partly with the quicker settings, eV": -0.03, "the path's highest hop that moves the guest": {"in which": "an atom of Si moves 2.49 Å and the guest moves 1.63 Å", "its top over the lowest pair, eV": {"r²SCAN": 3.1, "PBEsol": 2.43, "RPBE": 2.57, "optB86b-vdW": 2.6}}, "directions": "That barrier is for travel along [0 0 1] or any equivalent. A vacancy that goes further than 6.0 Å from the guest wasn't tried, and might open more directions at that barrier.", "migration barrier within the (0 1 0) plane or any equivalent (an upper bound), eV": {"r²SCAN": 4.42, "PBEsol": 4.17, "RPBE": 3.92, "optB86b-vdW": 4.01}, "migration barrier in all three dimensions (an upper bound), eV": {"r²SCAN": 5.76, "PBEsol": 5.49, "RPBE": 5.06, "optB86b-vdW": 5.28}, "agreement": "r²SCAN, PBEsol, RPBE and optB86b-vdW put the migration barrier from 3.36 to 3.92 eV, a spread of 14% of r²SCAN's value."}, "rates": {"about": "Each is log₁₀ of a rate in s⁻¹, as ν exp(−E/kT) with that functional's energy. ν is 5.8 THz, the frequency in a sine-shaped well of the limiting hop's r²SCAN height, length and mass. That leaves out the entropy and the number of equivalent hops, which can add two or more decades, and an error of 0.1 eV is 0.75 decades at 400 °C.", "one pair's passages over the highest saddle": {"100 °C": {"r²SCAN": -40.2, "PBEsol": -32.6, "RPBE": -33.3, "optB86b-vdW": -34.3}, "400 °C": {"r²SCAN": -16.6, "PBEsol": -12.4, "RPBE": -12.8, "optB86b-vdW": -13.3}, "800 °C": {"r²SCAN": -5.6, "PBEsol": -3.0, "RPBE": -3.2, "optB86b-vdW": -3.6}}}, "the lowest form, in r²SCAN": {"form": "The guest lies off the sites, 1.86 Å from the nearest. Empty sites: Ti (2.7 Å from the guest), Ti (2.9 Å from the guest).", "guest's nearest atoms' distances, Å": {"Si": [2.09, 2.1, 2.1, 2.11, 2.12]}, "guest's Bader charge, e": -2.06, "guest's Bader volume, Å³": 16.5, "guest's moment, μB": 0.0, "relaxation volume, Å³": 5.4, "atoms around the guest (x y z from it, Å)": "Si 1.93 0.81 0.04; Si -0.13 -2.09 0.09; Si -0.04 0.89 -1.90; Si -2.00 0.67 0.09; Si -0.06 0.80 1.96; Ti 1.72 -1.27 -1.75; Ti 1.70 -1.28 1.84; Ti -1.79 -1.26 -1.77"}, "the highest saddle, in r²SCAN": {"on a hop in which": "an atom of Ti moves 3.29 Å", "guest's nearest atoms' distances, Å": {"Si": [2.24, 2.24, 2.28, 2.32, 2.42, 2.57, 2.67, 2.78]}, "guest's Bader charge, e": -0.62, "guest's Bader volume, Å³": 12.4, "guest's moment, μB": 0.0, "relaxation volume, Å³": -1.0, "atoms around the guest (x y z from it, Å)": "Si -1.53 0.94 -1.33; Si 0.24 -1.75 -1.38; Si 1.34 0.63 1.74; Si -1.52 -1.70 0.45; Si 1.92 0.90 -1.17; Si 1.98 -1.57 0.44; Si -1.29 0.85 2.18; Si 0.27 -1.57 2.27; Si -1.47 2.50 0.49; Ti 0.26 0.32 -3.08; Ti -3.24 0.33 0.49; Ti 0.28 3.11 -1.27; Si 2.11 2.66 0.56"}, "path": {"about": "Energies here are r²SCAN's with the quicker settings, over form A, which is the lowest with the final ones. These hops can be repeated without end, and each round advances the guest by 1.78 Å along [0 0 1] on average.", "forms": {"A": {"energy, eV": 0.0, "form": "The guest lies off the sites, 1.86 Å from the nearest. Empty sites: Ti (2.7 Å from the guest), Ti (2.9 Å from the guest)."}, "B": {"energy, eV": 0.26, "form": "The guest lies off the sites, 1.85 Å from the nearest. Empty sites: Ti (2.8 Å from the guest), Ti (4.4 Å from the guest)."}, "C": {"energy, eV": 0.29, "form": "The guest is on a site of Ti, 0.57 Å from its centre. Empty site: Ti (5.1 Å from the guest)."}, "D": {"energy, eV": 0.35, "form": "The guest is on a site of Ti, 0.65 Å from its centre. Empty site: Ti (4.5 Å from the guest)."}, "E": {"energy, eV": 0.44, "form": "The guest lies off the sites, 1.89 Å from the nearest. Empty sites: Ti (2.8 Å from the guest), Ti (2.8 Å from the guest)."}, "F": {"energy, eV": 2.46, "form": "The guest lies off the sites, 0.71 Å from the nearest. Empty or shared sites: Si (0.7 Å from the guest), Ti (2.2 Å from the guest), Ti (3.2 Å from the guest). An atom of Si lies off the sites, 2.16 Å from the guest."}, "G": {"energy, eV": 2.69, "form": "The guest is on a site of Si, 0.48 Å from its centre. Empty or shared sites: Ti (2.1 Å from the guest), Ti (3.2 Å from the guest). An atom of Si lies off the sites, 2.16 Å from the guest."}}, "hops": [{"from": "B", "to": "C", "in which": "the guest moves 2.51 Å", "top, eV": 2.68}, {"from": "C", "to": "D", "in which": "an atom of Ti moves 3.29 Å", "top, eV": 3.93}, {"from": "D", "to": "E", "in which": "the guest moves 2.18 Å", "top, eV": 2.73}, {"from": "E", "to": "D", "in which": "the guest moves 2.18 Å", "top, eV": 2.73}, {"from": "D", "to": "C", "in which": "an atom of Ti moves 3.29 Å", "top, eV": 3.93}, {"from": "C", "to": "F", "in which": "the guest moves 2.72 Å and an atom of Si moves 1.43 Å", "top, eV": 2.54}, {"from": "F", "to": "G", "in which": "an atom of Si moves 1.2 Å and the guest moves 1.13 Å", "top, eV": 2.72}, {"from": "G", "to": "B", "in which": "an atom of Si moves 2.49 Å and the guest moves 1.63 Å", "top, eV": 3.08}]}, "notes_on_the_results": {"doubts": ["A host atom's hop limits the path, and atoms can take wrong sites well under its top. Cycles with two host atoms on wrong sites weren't tried, so the barrier is an upper bound."]}, "run_times": ["r²SCAN relaxation of the perfect supercell, in our DFT code (120 atoms): 64 s on 16 vCPUs (AMD EPYC).", "r²SCAN single points at the full cutoff, on the fine mesh with a search for lower electronic states, and on the coarse mesh, in our DFT code, 10 runs (119 to 120 atoms): 31 to 46 s each on one H100.", "single points in PBEsol, RPBE, optB86b-vdW, in our DFT code, 4 runs (119 to 120 atoms): 10 to 65 s each on one H100.", "relaxations of a reference crystal or molecule in each functional, in our DFT code, 8 runs (2 to 8 atoms): 6 to 86 s each on 8 vCPUs (AMD EPYC).", "a search for forms and paths with the learned potential PET-OMat-S 1.0, which only proposes structures (119 atoms): 3,219 s on 8 vCPUs (AMD EPYC).", "a stretch of the search for the lowest path, which is many r²SCAN relaxations and elastic bands, in our DFT code, 2 runs (119 atoms): 1,284 to 2,185 s each on one H100.", "a search for forms and paths with the learned potential PET-MAD-S 1.6, which only proposes structures (119 atoms): 3,785 s on 8 vCPUs (Intel Xeon).", "a search for single sites' forms with the learned potential PET-OMat-S 1.0, which only proposes structures, 2 runs (119 to 120 atoms): 132 to 320 s each on 4 vCPUs (AMD EPYC).", "r²SCAN relaxations of one site, in our DFT code, 2 runs (119 to 120 atoms): 164 to 202 s each on 8 vCPUs (AMD EPYC)."]}